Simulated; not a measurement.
{"formula": "Gd3FeAlS7", "space_group": "P6_3", "property": "Mössbauer parameters", "of": {"nucleus": "155Gd"}, "method": {"name": "r²SCAN", "program": "dft", "known_error": "In our tests its isomer shifts missed 17 measured ones by 0.02 mm/s on average, of a range of 0.7."}, "notes": ["The parameters are for atoms at rest. Velocities are for the γ ray of 86.5 keV. The coupling is eQVzz, for the ground level's tabulated quadrupole moment Q of +1270 mb (Stone, IAEA, INDC(NDS)-0833, 2021).", "The isomer shift is against a source in SmPd₃, from the density at the nucleus by a straight line that is fitted to the measured shifts of 17 sites. Thirteen of those sites are in closely related silicides, and none is in an oxide. In our tests on three metals, Vzz was 0.4 to 1.6 times the measured one.", "Spin–orbit coupling is left out, which can move the gradients at and beside Gd. In our tests it moved some heavy elements' by next to nothing, and Bi's in Bi₂Se₃ by over half.", "The gradients are those of the magnetic state, whose order, uneven filling of the orbitals or slight distortion can give a site a gradient or an asymmetry that the structure's symmetry forbids.", "A range runs over a site's atoms, which the magnetic state makes differ.", "The remaining notes are on the crystal's structure and ground state.", "r²SCAN can choose the wrong magnetic order, or give one to a crystal that really has none."], "caution": "The crystal's structure or ground state is in some doubt; see the notes after the results.", "structure": {"cell": {"a": 9.702, "c": 6.155}, "sites": [["Gd", "6c", 0.1531, 0.3773, 0], ["Fe", "2a", 0, 0, 0.3249], ["Al", "2b", "1/3", "2/3", 0.4238], ["S", "2b", "1/3", "2/3", 0.7859], ["S", "6c", 0.0924, 0.5706, 0.2719], ["S", "6c", 0.1, 0.2357, 0.5839]], "relaxed_in": "r²SCAN", "starting_structure": "a calculated one from the Open Quantum Materials Database"}, "values": {"sites": {"Gd": {"isomer_shift_mm_per_s": 0.58, "quadrupole_coupling_mm_per_s": {"from": -5.32, "to": -4.79}, "Vzz_1e21_V_per_m2": {"from": -12.1, "to": -10.9}, "asymmetry": {"from": 0.28, "to": 0.6}}}}, "ground_state": {"method": "r²SCAN", "program": "dft", "energy_above_hull_meV_per_atom": 8, "magnetic_order": "ferrimagnetic", "kind_of_order_is_decided_in_this_method": false}, "notes_on_the_results": {"notes": ["No hyperfine field is given, since in our tests at Eu and Gd its contact part was 3 to 8 times the whole measured field.", "The remaining notes are on the crystal's structure and ground state.", "The magnetic order is undecided, since the lowest states are too close to rank with confidence.", "In its magnetic order, a distortion strains the crystal by up to 0.4% and shifts atoms by up to 0.03 Å, which is averaged out in the structure that is given.", "Without a U, the gap in r²SCAN of a compound with moments on an open d shell can be several times too narrow."]}, "run_times": {"this_property": ["r²SCAN single point with electric field gradients, 2 runs (24 atoms, 96 k-points, spin-polarised): 4.4 to 6.8 min each on 16 vCPUs (AMD EPYC)."]}}